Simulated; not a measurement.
{"formula": "PrFe4P12", "space_group": "Im-3", "property": "relaxed structure and ground state", "method": {"name": "MS2", "program": "VASP 6.6.1", "in_general": "The crystal is relaxed with density functional theory in VASP, a plane-wave PAW code, using MS2, a meta-GGA functional, with spin. DFT starts from a learned potential's guess (PET-MAD or PET-OMat) where that lies near the starting structure, and from the starting structure too where the guess goes far. A few collinear magnetic orders are tried wherever a moment survives, and the relaxation keeps the starting symmetry unless such an order lowers it. All this is at 0 K, for perfectly ordered crystals, without zero-point energy, spin–orbit coupling, a Hubbard U or long-range dispersion forces. VASP gives the energies, forces and stresses, and our own optimiser moves the atoms and the cell, with the stress corrected for the finite cutoff. In our tests, runs on one structure settled in states up to 0.17 eV per atom apart, and volumes were up to 8% too small.", "caveats": ["Holding 4f in the core can leave false steps in formation energy against La and Lu, which keep it in the valence. We haven't measured them in MS2. A frozen 4f shell overstates the lanthanides' contraction. In our r²SCAN tests against measured cells, insulators' volumes were typically 2% too large with Pr or Nd and 1 to 2% too small with Dy to Tm, against 0.5% too large with Y, La or Lu.", "Our PAW files hold the 4f electrons of Pr in the core, as those of a trivalent ion, so its 4f moments and levels are left out unless a method treats that shell by name."]}, "notes": ["Pr is calculated as trivalent, with its 4f electrons held in the core, so their moment and levels are left out.", "Holding 4f in the core can leave false steps in formation energy against La and Lu, which keep it in the valence. We haven't measured them in MS2. A frozen 4f shell overstates the lanthanides' contraction. In our r²SCAN tests against measured cells, insulators' volumes were typically 2% too large with Pr or Nd and 1 to 2% too small with Dy to Tm, against 0.5% too large with Y, La or Lu."], "structure": {"cell": {"a": 7.782}, "sites": [["Pr", "2a", 0, 0, 0], ["Fe", "8c", 0.25, 0.25, 0.25], ["P", "24g", 0, 0.1476, 0.3552]], "relaxed_in": "MS2", "starting_structure": "a measured one from the Crystallography Open Database", "before_relaxation": {"space_group": "Im-3", "cell": {"a": 7.813}, "sites": [["Pr", "2a", 0, 0, 0], ["Fe", "8c", 0.25, 0.25, 0.25], ["P", "24g", 0, 0.1508, 0.3521]]}}, "values": {"volume_Å3_per_atom": 13.86, "density_g_per_cm3": 5.19, "formation_energy_eV_per_atom": -0.58, "band_gap_eV": 0.0, "magnetic_order_without_4f_moments": "none"}, "measured": ["Measured at an unlisted temperature: a = 7.813 Å (Journal of Alloys and Compounds 323, 516, 2001; COD 1526596). The relaxed volume is 1.2% smaller. In the measured cell, the relaxed fractional coordinates put every atom within 0.04 Å of its measured place."], "notes_on_the_results": {"notes": ["Relaxed PrFe₄P₁₂: space group Im-3, 17 atoms in the primitive cell, 13.86 Å³ per atom, 5.19 g/cm³", "Neighbours: Pr has 12 P at 2.99 Å and 8 Fe at 3.37 Å [distorted PrP₁₂ icosahedron]. Fe has 6 P at 2.26 Å and 2 Pr at 3.37 Å [FeP₆ octahedron, angles 82 to 98°]. P has 2 P at 2.25 and 2.30 Å, 2 Fe at 2.26 Å and 1 Pr at 2.99 Å. The shortest Fe–Fe distance is 3.89 Å.", "Formation energy: −0.580 eV per atom, from double hcp Pr (space group P6_3/mmc), ferromagnetic bcc Fe (space group Im-3m) and black P (space group Cmce; measured enthalpies usually start from red P or else from white P, which lies higher).", "Magnetism: no moments. No lower state came from starting with parallel or opposed spins. Pr's 4f moment is left out, since its 4f electrons are held in the core.", "Band gap (MS2): none, so it is a metal. The density of states at the Fermi level, averaged over about 0.1 eV, is 0.34 per eV per atom."]}, "run_times": {"this_calculation": ["VASP, MS2 single point, 6 runs (17 atoms, light settings): from 6.2 min (5×5×5 k-mesh) to 69 min (5×5×5 k-mesh, spin-polarised) on 4 vCPUs, summing to 2.0 h.", "VASP, MS2 single point, 4 runs: from 4.8 min (17 atoms, 6×6×6 k-mesh) to 22 min (34 atoms, 54 k-points, spin-polarised, light settings) on 16 vCPUs, summing to 66 min.", "The learned potential PET-OMat, finite-difference Hessian to precondition DFT's relaxation (17 atoms): 8 s on 4 vCPUs (Intel Xeon).", "VASP, MS2 relaxation (17 atoms, 5×5×5 k-mesh, 6 steps): 24 min on 16 vCPUs (AMD EPYC).", "VASP, MS2 single point with band energies (17 atoms, 6×6×6 k-mesh, bands at 35 k-points): 9.8 min on 16 vCPUs (AMD EPYC).", "Together these used 35 vCPU-hours."]}}